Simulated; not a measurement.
{"formula": "C22H12Br2N2O2", "space_group": "Pc", "property": "electric field gradients and quadrupole couplings", "method": {"name": "r²SCAN+rVV10", "program": "dft", "known_error": "In our tests on 74 crystals, 83 quadrupole couplings of various elements lay typically 10% from the measured ones, and within 25% four times in five, though small ones can be far off."}, "notes": ["The gradients are for atoms at rest. Vzz is the tensor's principal value of largest size. A coupling is the size of eQVzz/h, for the isotope's tabulated quadrupole moment Q (Stone, IAEA, INDC(NDS)-0833, 2021). A site's number counts its element's sites in the structure's order.", "Our tests had no ²H, and no ¹⁴N in a molecule. Where water or a CH₃, NH₃ or NH₄ group turns, a measured coupling is an average, and can be far smaller."], "caution": "Some of these results are doubtful; see the notes after them.", "values": {"sites": {"C1": {"Vzz_1e21_V_per_m2": 2.64, "asymmetry": 0.26}, "C2": {"Vzz_1e21_V_per_m2": 2.87, "asymmetry": 0.17}, "C3": {"Vzz_1e21_V_per_m2": -2.42, "asymmetry": 0.93}, "C4": {"Vzz_1e21_V_per_m2": 2.35, "asymmetry": 0.28}, "C5": {"Vzz_1e21_V_per_m2": 2.8, "asymmetry": 0.38}, "C6": {"Vzz_1e21_V_per_m2": 2.85, "asymmetry": 0.13}, "C7": {"Vzz_1e21_V_per_m2": 2.64, "asymmetry": 0.02}, "C8": {"Vzz_1e21_V_per_m2": 1.9, "asymmetry": 0.84}, "C9": {"Vzz_1e21_V_per_m2": 2.94, "asymmetry": 0.32}, "C10": {"Vzz_1e21_V_per_m2": 2.73, "asymmetry": 0.31}, "C11": {"Vzz_1e21_V_per_m2": 2.77, "asymmetry": 0.39}, "C12": {"Vzz_1e21_V_per_m2": 2.67, "asymmetry": 0.01}, "C13": {"Vzz_1e21_V_per_m2": 2.81, "asymmetry": 0.14}, "C14": {"Vzz_1e21_V_per_m2": -2.61, "asymmetry": 0.95}, "C15": {"Vzz_1e21_V_per_m2": -1.57, "asymmetry": 0.88}, "C16": {"Vzz_1e21_V_per_m2": 2.91, "asymmetry": 0.34}, "C17": {"Vzz_1e21_V_per_m2": 2.83, "asymmetry": 0.14}, "C18": {"Vzz_1e21_V_per_m2": 2.72, "asymmetry": 0.21}, "C19": {"Vzz_1e21_V_per_m2": 2.83, "asymmetry": 0.15}, "C20": {"Vzz_1e21_V_per_m2": 2.96, "asymmetry": 0.11}, "C21": {"Vzz_1e21_V_per_m2": 3.06, "asymmetry": 0.09}, "C22": {"Vzz_1e21_V_per_m2": 2.91, "asymmetry": 0.11}, "H1": {"Vzz_1e21_V_per_m2": 2.87, "asymmetry": 0.07, "isotope": "2H", "quadrupole_coupling_size_MHz": 0.198, "highest_NQR_line_MHz": 0.152}, "H2": {"Vzz_1e21_V_per_m2": 2.82, "asymmetry": 0.07, "isotope": "2H", "quadrupole_coupling_size_MHz": 0.195, "highest_NQR_line_MHz": 0.15}, "H3": {"Vzz_1e21_V_per_m2": 2.87, "asymmetry": 0.07, "isotope": "2H", "quadrupole_coupling_size_MHz": 0.198, "highest_NQR_line_MHz": 0.152}, "H4": {"Vzz_1e21_V_per_m2": 2.85, "asymmetry": 0.06, "isotope": "2H", "quadrupole_coupling_size_MHz": 0.197, "highest_NQR_line_MHz": 0.151}, "H5": {"Vzz_1e21_V_per_m2": 2.87, "asymmetry": 0.06, "isotope": "2H", "quadrupole_coupling_size_MHz": 0.199, "highest_NQR_line_MHz": 0.152}, "H6": {"Vzz_1e21_V_per_m2": 2.85, "asymmetry": 0.06, "isotope": "2H", "quadrupole_coupling_size_MHz": 0.197, "highest_NQR_line_MHz": 0.151}, "H7": {"Vzz_1e21_V_per_m2": 2.87, "asymmetry": 0.07, "isotope": "2H", "quadrupole_coupling_size_MHz": 0.198, "highest_NQR_line_MHz": 0.152}, "H8": {"Vzz_1e21_V_per_m2": 2.89, "asymmetry": 0.05, "isotope": "2H", "quadrupole_coupling_size_MHz": 0.2, "highest_NQR_line_MHz": 0.153}, "H9": {"Vzz_1e21_V_per_m2": 2.84, "asymmetry": 0.06, "isotope": "2H", "quadrupole_coupling_size_MHz": 0.196, "highest_NQR_line_MHz": 0.15}, "H10": {"Vzz_1e21_V_per_m2": 2.8, "asymmetry": 0.07, "isotope": "2H", "quadrupole_coupling_size_MHz": 0.194, "highest_NQR_line_MHz": 0.149}, "H11": {"Vzz_1e21_V_per_m2": 2.9, "asymmetry": 0.07, "isotope": "2H", "quadrupole_coupling_size_MHz": 0.201, "highest_NQR_line_MHz": 0.154}, "H12": {"Vzz_1e21_V_per_m2": 2.86, "asymmetry": 0.08, "isotope": "2H", "quadrupole_coupling_size_MHz": 0.198, "highest_NQR_line_MHz": 0.152}, "O1": {"Vzz_1e21_V_per_m2": 20.7, "asymmetry": 0.41, "isotope": "17O", "quadrupole_coupling_size_MHz": 12.8, "highest_NQR_line_MHz": 3.72}, "O2": {"Vzz_1e21_V_per_m2": 19.5, "asymmetry": 0.68, "isotope": "17O", "quadrupole_coupling_size_MHz": 12.1, "highest_NQR_line_MHz": 3.37}, "N1": {"Vzz_1e21_V_per_m2": 5.9, "asymmetry": 0.95, "isotope": "14N", "quadrupole_coupling_size_MHz": 2.91, "highest_NQR_line_MHz": 2.88}, "N2": {"Vzz_1e21_V_per_m2": 10.7, "asymmetry": 0.6, "isotope": "14N", "quadrupole_coupling_size_MHz": 5.29, "highest_NQR_line_MHz": 4.76}, "Br1": {"Vzz_1e21_V_per_m2": 77.7, "asymmetry": 0.09, "Vzz_axis": "towards a neighbouring C", "isotope": "79Br", "quadrupole_coupling_size_MHz": 580, "highest_NQR_line_MHz": 290}, "Br2": {"Vzz_1e21_V_per_m2": 80.3, "asymmetry": 0.13, "Vzz_axis": "towards a neighbouring C", "isotope": "79Br", "quadrupole_coupling_size_MHz": 599, "highest_NQR_line_MHz": 300}}}, "structure": {"cell": {"a": 7.732, "b": 7.515, "c": 16.082, "beta": 110.02}, "sites": [["C", "2a", 0, 0.0197, 0], ["C", "2a", 0.0504, 0.0514, 0.6782], ["C", "2a", 0.0838, 0.4409, 0.1379], ["C", "2a", 0.0841, 0.4105, 0.2218], ["C", "2a", 0.0789, 0.0919, 0.7686], ["C", "2a", 0.1662, 0.057, 0.5533], ["C", "2a", 0.1917, 0.0939, 0.6435], ["C", "2a", 0.2455, 0.3975, 0.1204], ["C", "2a", 0.2357, 0.1729, 0.821], ["C", "2a", 0.2416, 0.3403, 0.2891], ["C", "2a", 0.3107, 0.1015, 0.5205], ["C", "2a", 0.3573, 0.1734, 0.6989], ["C", "2a", 0.3806, 0.2153, 0.7882], ["C", "2a", 0.3984, 0.2972, 0.2728], ["C", "2a", 0.4031, 0.3246, 0.1865], ["C", "2a", 0.4705, 0.1759, 0.5738], ["C", "2a", 0.5, 0.2134, 0.6648], ["C", "2a", 0.5448, 0.295, 0.8415], ["C", "2a", 0.6638, 0.2887, 0.7212], ["C", "2a", 0.6861, 0.3282, 0.8087], ["C", "2a", 0.8626, 0.0599, 0.0346], ["C", "2a", 0.8874, 0.0266, 0.1228], ["H", "2a", -0.0304, 0.0585, 0.7939], ["H", "2a", 0.2354, 0.3239, 0.3549], ["H", "2a", 0.2535, 0.208, 0.8888], ["H", "2a", 0.2908, 0.0746, 0.4515], ["H", "2a", 0.5789, 0.2083, 0.5479], ["H", "2a", 0.5598, 0.331, 0.9089], ["H", "2a", 0.7728, 0.3161, 0.695], ["H", "2a", 0.7351, 0.1191, 0.9923], ["H", "2a", 0.8136, 0.3875, 0.8515], ["H", "2a", 0.7806, 0.0615, 0.1494], ["H", "2a", 0.9793, 0.0482, 0.9311], ["H", "2a", 0.9617, 0.438, 0.2378], ["O", "2a", 0.2075, 0.4621, 0.971], ["O", "2a", 0.4747, 0.3445, 0.0695], ["N", "2a", 0.2861, 0.4118, 0.0463], ["N", "2a", 0.5379, 0.294, 0.1554], ["Br", "2a", 0.6087, 0.2054, 0.3604], ["Br", "2a", 0.8788, 0.4662, 0.5478]], "relaxed_in": "r²SCAN+rVV10", "starting_structure": "a measured one from the Crystallography Open Database"}, "ground_state": {"method": "r²SCAN+rVV10", "program": "dft", "energy_above_hull_meV_per_atom": 396, "magnetic_order": "none"}, "notes_on_the_results": {"notes": ["By Löwdin's projections, Br1's p orbital along the axis of Vzz holds 1.17 electrons, and the two across it 1.93 each on average; Br2's p orbital along the axis of Vzz holds 1.16 electrons, and the two across it 1.93 each on average. These counts move charge from anions to cations, so they compare only between sites with like neighbours, and to about 0.03 electron. In our tests such counts followed large changes of a gradient, but not always those of about 10%.", "Where the asymmetry is near 1, Vzz's sign and axis say little.", "The remaining notes are on the crystal's structure and ground state.", "In our tests on crystals of molecules, so narrow a gap in r²SCAN+rVV10 was typically 25 to 40% narrower than HSE06's, which may itself be too narrow."]}, "run_times": {"this_property": ["r²SCAN+rVV10 single point with electric field gradients (80 atoms, 48 k-points): 39 s on 16 vCPUs (AMD EPYC).", "r²SCAN+rVV10 single point (80 atoms, 48 k-points): 1.9 min on 16 vCPUs (Intel Xeon).", "Together these used 41 vCPU-minutes."]}}